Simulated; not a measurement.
{"material": "amorphous SiO₂/largely crystalline HfO₂ with an oxide layer of Zr, at 10.9×10¹⁴ cations/cm²", "family": "thinner and thicker dipole layers between amorphous silica and largely crystalline hafnia", "design": {"dopant": "Zr", "codopant": null, "share": 50, "cations": 12}, "added_cations_1e14_per_cm2": {"Zr": 10.88}, "method": "Learned potentials made this structure. NEP89 quenched the two films, and PET-MAD relaxed them, and then, with every mass set to 25 u, melted the middle of the stack at 5000 K, held it at 3200 K for 4.5 ps, cooled it to 1400 K in 9 ps and then to 100 K, and relaxed it. r²SCAN at 500 eV (PAW, Γ point, dipole correction) then relaxed it for up to 12 steps, towards 0.12 eV/Å. Atoms tagged 0 stayed where the potentials put them, and those tagged 2 moved as one body. The undoped stacks' and crystalline oxides' values were calculated beforehand in the DFT code, with the same PAW files. A threshold shift is the vacuum step of a blank, which is the same stack with a layer of HfO₂, less this stack's. The blank's layer has as many cations as this one. What HSE06 adds to the blank is taken from a blank with eight. No cell was tested for whether bonds still join the silica to the hafnia.", "check_against_measurements": "At this dose the method failed its check. With La, Al and Y, mean shifts from the blank were 0.37 V off, where predicting no shift gives 0.29, though the three came out in the measured order. From the stack with no layer, which wasn't the check's zero, they were 0.20 V off. The measured values were interpolated or scaled from other doses, and the other elements and quantities are unchecked at this one. No measured shift was compared for Zr.", "limits": "There is no silicon channel, gate metal or fixed charge, and the layer was put at the interface by hand. The potentials have no explicit long-range electrostatics. PET-MAD's energies favour large dipoles more than r²SCAN's do, so it probably exaggerates differences between layers. The slab's free faces can set its gap. The melt's height is fixed by an assumed volume for each oxide, which the added thickness mostly repeats.", "note": "This is one small glass. Its step scatters from glass to glass by 0.6 to 1.2 V, depending on the layer, so only the mean of many is a prediction. A state's shares are as the DFT code divides it among the atoms, and another division would give other shares.", "zero_of_the_shifts": "The blank only adds HfO₂ to HfO₂, which should shift nothing, yet its vacuum step lies 0.41 ± 0.05 V from that of the stack with no layer, for an unknown cause. So the zero of these shifts is unsure by about that much, and those from the blank were mostly more negative than the measured ones. This layer's mean shift is negative from the blank and positive from the stack with no layer, so the calculation doesn't show which way it moves a threshold.", "threshold_shift_of_all_cells_V": {"mean": -0.118, "standard_error": 0.066, "cells": 128, "mean_from_the_stack_with_no_layer": 0.292}, "r2SCAN": {"vacuum_step_hafnia_less_silica_eV": -1.248, "slab_gap_eV": 4.084, "highest_filled_state_shares": {"O": 0.94, "Si": 0.0, "Hf": 0.03, "Zr": 0.03}, "lowest_empty_state_shares": {"O": 0.36, "Si": 0.05, "Hf": 0.0, "Zr": 0.59}, "threshold_shift_V": -0.729, "largest_force_left_eV_per_angstrom": 0.451, "dopants": {"Zr": {"effective_coordination_number": 5.03, "oxygen_bond_angstrom": 2.08, "share_of_its_oxygens_on_Si": 0.23, "share_of_its_oxygens_on_Hf": 0.64}}, "Si_O_Si_bridges": 43, "oxygens_on_one_Si": 10, "O_O_bonds": 0}, "structure_from_the_learned_potentials": {"cell_angstrom": [10.5, 10.5, 31.0], "elements": "O O Si O Si O O O O O Si Si O O O O O O O Si O O Si O O O O O Si O O O O Si O Si O Si O O Si O O O Si O O O Si O Si Si Si Si Si O O O O O O O O O Si Si Si Si O Si O Si Hf O O O Hf Hf O O O O O O Hf Hf O O O O O O O O O O O O O O O Hf Hf O O Hf Hf O O Hf Hf O O O Hf O O Hf Hf Hf O Hf O O O O O Hf O O Hf Hf O Hf O O O O Hf Hf O O Hf Hf Zr Zr O O O O O Zr Zr Zr O Zr O Zr O O O O O Zr O Zr Zr O O O O O O O O O Zr Zr O O", "tags": "000100110111100000111011001101010000010101100100101111111100111110000000112212212121222121111221222222112111122221221122112121122211211112121112111111111111111111111111111111111111", "positions_angstrom": [[3.497, 2.172, 6.488], [4.709, 10.22, 8.816], [0.591, 2.062, 8.85], [7.629, 2.689, 9.691], [2.102, 1.363, 6.499], [1.678, 7.81, 5.391], [0.743, 2.181, 10.448], [3.371, 7.632, 12.604], [9.574, 1.588, 8.507], [8.756, 0.412, 10.663], [6.81, 4.069, 10.035], [10.232, 5.662, 12.089], [5.668, 3.605, 11.092], [1.025, 2.388, 5.833], [9.637, 4.157, 6.582], [4.038, 8.484, 6.043], [7.383, 0.137, 8.458], [5.687, 0.768, 6.648], [5.433, 7.44, 10.562], [2.84, 6.113, 12.262], [10.102, 6.188, 10.561], [10.448, 8.305, 9.124], [4.519, 0.989, 9.822], [9.189, 6.231, 13.148], [1.365, 6.654, 7.771], [8.922, 6.267, 8.202], [8.024, 7.767, 10.26], [2.528, 8.122, 10.033], [2.509, 8.99, 6.149], [8.686, 9.72, 12.984], [2.26, 10.498, 5.623], [3.106, 0.624, 10.524], [4.19, 7.248, 8.419], [8.236, 1.189, 9.326], [9.948, 6.637, 5.856], [6.011, 10.142, 7.79], [7.526, 5.428, 6.162], [3.965, 7.132, 9.981], [5.747, 3.474, 6.563], [6.72, 7.184, 12.7], [4.978, 2.168, 7.103], [4.72, 10.06, 17.924], [1.252, 6.082, 12.482], [4.911, 2.234, 8.746], [9.001, 5.64, 6.71], [7.372, 5.37, 10.87], [5.216, 6.1, 6.523], [1.629, 1.094, 8.047], [0.443, 2.678, 11.968], [0.963, 3.523, 8.21], [6.902, 6.923, 11.118], [9.333, 7.134, 9.517], [5.696, 2.33, 12.13], [3.155, 3.41, 13.512], [8.206, 9.477, 14.525], [3.323, 5.842, 10.694], [4.387, 2.473, 13.065], [9.586, 2.498, 16.106], [6.573, 4.87, 8.616], [2.074, 9.091, 7.701], [6.564, 7.718, 19.752], [5.577, 1.075, 11.06], [10.108, 4.047, 12.02], [1.844, 2.86, 12.728], [9.611, 0.114, 12.015], [6.244, 4.941, 7.009], [4.938, 7.596, 7.051], [1.471, 7.997, 8.697], [6.199, 8.6, 7.323], [1.042, 6.544, 6.172], [1.518, 5.007, 5.888], [0.704, 3.779, 6.608], [6.426, 9.1, 18.178], [3.601, 8.629, 15.813], [6.323, 6.517, 23.794], [9.823, 3.994, 23.604], [9.645, 3.907, 21.531], [8.072, 5.402, 24.086], [8.068, 9.281, 25.54], [9.799, 10.191, 19.956], [6.322, 3.992, 23.602], [7.943, 2.621, 21.564], [2.822, 6.516, 23.796], [7.265, 7.419, 17.343], [4.572, 5.402, 24.086], [1.071, 0.154, 24.072], [8.075, 6.842, 25.606], [9.23, 2.037, 18.604], [9.821, 1.273, 23.786], [4.206, 2.322, 18.424], [8.092, 10.413, 21.911], [1.934, 6.477, 15.732], [2.473, 2.296, 20.52], [4.57, 9.282, 25.544], [4.572, 6.841, 25.609], [2.956, 1.022, 16.228], [6.319, 9.245, 23.591], [4.57, 4.028, 25.555], [9.822, 6.519, 23.784], [4.57, 1.586, 25.601], [9.822, 9.248, 23.589], [6.323, 7.991, 25.177], [2.945, 3.978, 21.472], [4.636, 5.186, 21.909], [2.822, 9.242, 23.59], [5.977, 3.442, 17.907], [1.03, 0.938, 20.093], [6.45, 2.342, 19.604], [2.856, 10.228, 19.777], [1.071, 5.402, 24.085], [9.822, 7.99, 25.171], [1.073, 4.028, 25.557], [1.071, 1.585, 25.603], [4.703, 2.684, 21.48], [2.822, 7.991, 25.177], [2.821, 1.269, 23.785], [8.017, 5.107, 21.944], [8.017, 6.312, 18.76], [9.822, 2.735, 25.184], [6.321, 2.735, 25.182], [9.914, 4.745, 19.682], [9.688, 0.549, 17.112], [8.07, 4.028, 25.559], [0.482, 9.43, 16.609], [2.82, 3.992, 23.601], [1.45, 7.388, 18.27], [7.764, 4.44, 17.871], [4.57, 0.153, 24.07], [1.067, 6.841, 25.606], [6.321, 1.269, 23.788], [8.197, 1.13, 20.182], [4.583, 1.193, 20.088], [8.071, 1.586, 25.605], [2.825, 9.134, 21.508], [1.237, 7.777, 21.207], [6.356, 10.348, 20.005], [1.038, 4.887, 21.86], [1.07, 9.281, 25.543], [0.856, 6.328, 19.815], [8.071, 0.156, 24.071], [9.988, 1.569, 12.693], [1.134, 0.895, 18.078], [6.374, 3.872, 21.412], [2.822, 2.735, 25.18], [9.79, 3.824, 17.666], [3.848, 6.429, 16.363], [7.738, 4.582, 14.832], [4.388, 7.221, 18.136], [1.146, 10.329, 21.916], [6.975, 2.188, 13.099], [6.585, 9.224, 14.602], [4.71, 8.593, 14.156], [2.53, 9.648, 11.738], [6.433, 8.933, 21.532], [6.163, 5.061, 19.669], [9.73, 8.788, 21.422], [4.487, 10.438, 21.907], [2.767, 10.004, 17.3], [4.452, 7.898, 21.296], [6.51, 2.41, 16.319], [3.526, 4.947, 13.107], [2.836, 5.415, 19.981], [2.892, 3.481, 15.079], [4.658, 6.43, 19.932], [8.612, 0.339, 15.311], [7.824, 2.587, 14.899], [2.852, 2.919, 16.964], [1.28, 3.863, 17.687], [0.574, 9.887, 11.835], [4.398, 4.547, 17.133], [9.516, 7.318, 19.842], [10.235, 2.114, 20.993], [3.682, 10.063, 13.211], [5.289, 6.703, 14.981], [8.869, 8.071, 15.108], [8.033, 10.25, 17.941], [7.608, 6.504, 14.4], [0.406, 7.4, 16.538], [8.041, 7.905, 21.937], [9.686, 6.002, 17.354]]}, "structure_after_r2SCAN": {"cell_angstrom": [10.5, 10.5, 31.0], "elements": "O O Si O Si O O O O O Si Si O O O O O O O Si O O Si O O O O O Si O O O O Si O Si O Si O O Si O O O Si O O O Si O Si Si Si Si Si O O O O O O O O O Si Si Si Si O Si O Si Hf O O O Hf Hf O O O O O O Hf Hf O O O O O O O O O O O O O O O Hf Hf O O Hf Hf O O Hf Hf O O O Hf O O Hf Hf Hf O Hf O O O O O Hf O O Hf Hf O Hf O O O O Hf Hf O O Hf Hf Zr Zr O O O O O Zr Zr Zr O Zr O Zr O O O O O Zr O Zr Zr O O O O O O O O O Zr Zr O O", "tags": "000100110111100000111011001101010000010101100100101111111100111110000000112212212121222121111221222222112111122221221122112121122211211112121112111111111111111111111111111111111111", "positions_angstrom": [[3.497, 2.172, 6.488], [4.709, 10.22, 8.816], [0.591, 2.062, 8.85], [7.637, 2.692, 9.708], [2.102, 1.363, 6.499], [1.678, 7.81, 5.391], [0.752, 2.154, 10.445], [3.462, 7.535, 12.459], [9.574, 1.588, 8.507], [8.801, 0.381, 10.612], [6.804, 4.075, 10.036], [10.262, 5.625, 12.033], [5.614, 3.598, 11.033], [1.025, 2.388, 5.833], [9.637, 4.157, 6.582], [4.038, 8.484, 6.043], [7.383, 0.137, 8.458], [5.687, 0.768, 6.648], [5.456, 7.421, 10.553], [2.885, 6.029, 12.161], [10.093, 6.096, 10.491], [10.448, 8.305, 9.124], [4.496, 0.992, 9.796], [9.257, 6.266, 13.065], [1.365, 6.654, 7.771], [8.922, 6.267, 8.202], [8.054, 7.756, 10.261], [2.538, 8.099, 10.024], [2.509, 8.99, 6.149], [8.636, 9.628, 12.807], [2.26, 10.498, 5.623], [3.087, 0.616, 10.499], [4.19, 7.248, 8.419], [8.236, 1.189, 9.326], [9.948, 6.637, 5.856], [6.011, 10.142, 7.79], [7.526, 5.428, 6.162], [3.983, 7.106, 9.976], [5.747, 3.474, 6.563], [6.772, 7.322, 12.707], [4.978, 2.168, 7.103], [5.17, 10.053, 17.464], [1.303, 6.016, 12.324], [4.911, 2.234, 8.746], [9.001, 5.64, 6.71], [7.337, 5.368, 10.913], [5.216, 6.1, 6.523], [1.629, 1.094, 8.047], [0.467, 2.631, 11.963], [0.963, 3.523, 8.21], [6.93, 6.942, 11.136], [9.348, 7.118, 9.509], [5.706, 2.307, 12.046], [3.193, 3.341, 13.455], [8.458, 9.371, 14.409], [3.351, 5.767, 10.584], [4.456, 2.415, 13.066], [10.112, 2.411, 15.547], [6.573, 4.87, 8.616], [2.074, 9.091, 7.701], [7.062, 7.491, 18.99], [5.573, 1.049, 11.002], [10.138, 4.0, 12.052], [1.882, 2.733, 12.705], [9.637, 0.066, 11.955], [6.244, 4.941, 7.009], [4.938, 7.596, 7.051], [1.471, 7.997, 8.697], [6.199, 8.6, 7.323], [1.042, 6.544, 6.172], [1.518, 5.007, 5.888], [0.704, 3.779, 6.608], [6.758, 8.822, 17.366], [3.877, 8.518, 15.43], [6.744, 6.231, 23.099], [10.244, 3.708, 22.909], [10.024, 3.685, 20.872], [8.494, 5.115, 23.391], [8.49, 8.994, 24.845], [10.271, 10.026, 19.145], [6.744, 3.706, 22.907], [8.336, 2.359, 20.966], [3.243, 6.23, 23.101], [7.586, 6.958, 16.57], [4.993, 5.116, 23.391], [1.492, -0.132, 23.377], [8.497, 6.556, 24.911], [9.498, 1.852, 17.978], [10.243, 0.987, 23.091], [4.596, 2.198, 17.916], [8.572, 10.116, 21.216], [2.136, 6.526, 14.968], [2.815, 2.148, 19.862], [4.991, 8.995, 24.849], [4.994, 6.555, 24.914], [3.39, 1.012, 15.753], [6.741, 8.959, 22.896], [4.992, 3.742, 24.86], [10.244, 6.233, 23.089], [4.991, 1.3, 24.906], [10.244, 8.962, 22.894], [6.744, 7.705, 24.482], [3.392, 3.758, 20.808], [5.091, 4.943, 21.254], [3.243, 8.956, 22.895], [6.31, 3.309, 17.336], [1.463, 0.764, 19.511], [6.869, 2.101, 18.959], [3.192, 9.986, 19.077], [1.492, 5.116, 23.39], [10.244, 7.703, 24.476], [1.494, 3.742, 24.862], [1.493, 1.299, 24.908], [5.093, 2.432, 20.776], [3.243, 7.705, 24.482], [3.242, 0.982, 23.09], [8.398, 4.854, 21.297], [8.478, 6.085, 18.195], [10.243, 2.449, 24.489], [6.743, 2.448, 24.488], [10.02, 4.67, 19.091], [10.086, 0.374, 16.679], [8.492, 3.741, 24.864], [1.014, 9.362, 16.293], [3.242, 3.706, 22.906], [2.062, 6.949, 17.466], [8.161, 4.24, 17.273], [4.992, -0.134, 23.375], [1.488, 6.554, 24.911], [6.743, 0.983, 23.093], [8.584, 0.91, 19.573], [5.101, 0.837, 19.376], [8.493, 1.3, 24.91], [3.256, 8.842, 20.799], [1.733, 7.496, 20.394], [6.832, 10.087, 19.358], [1.433, 4.624, 21.115], [1.492, 8.994, 24.848], [1.319, 5.915, 18.988], [8.493, -0.131, 23.376], [9.944, 1.546, 12.665], [1.573, 1.126, 17.494], [6.756, 3.594, 20.76], [3.243, 2.448, 24.485], [10.127, 3.675, 17.084], [3.89, 6.283, 16.022], [7.953, 4.479, 14.553], [4.845, 7.226, 17.586], [1.545, 10.03, 21.227], [7.092, 2.155, 12.829], [6.893, 9.006, 14.829], [5.054, 8.407, 13.818], [2.609, 9.602, 11.702], [6.96, 8.641, 20.826], [6.602, 4.832, 19.052], [10.268, 8.544, 20.614], [4.868, 10.207, 21.192], [3.187, 9.949, 16.758], [4.947, 7.676, 20.623], [6.886, 2.225, 15.819], [3.575, 4.838, 12.959], [3.321, 5.236, 19.367], [2.868, 3.535, 15.002], [5.114, 6.212, 19.259], [8.937, 0.31, 14.973], [8.223, 2.49, 14.444], [2.996, 2.752, 16.81], [1.582, 4.063, 17.624], [0.626, 9.891, 11.861], [4.657, 4.481, 16.801], [10.086, 7.196, 18.98], [10.596, 1.883, 20.338], [4.054, 9.919, 12.944], [5.441, 6.532, 14.734], [9.324, 8.083, 14.905], [8.44, 9.837, 17.297], [7.739, 6.409, 14.5], [0.685, 7.337, 15.913], [8.586, 7.616, 21.121], [10.068, 5.82, 16.684]]}, "run_times": ["melt and quench of 2 cells with the learned potential PET-MAD, 64 runs (180 atoms): 3,702 to 5,894 s each on 4 vCPUs (AMD EPYC, Intel Xeon).", "r²SCAN relaxation, 128 runs (180 atoms): 91 to 1,520 s each on 16 vCPUs (AMD EPYC, Intel Xeon).", "HSE06 single point, 4 runs (180 atoms): 464 to 622 s each on 16 vCPUs (AMD EPYC)."]}